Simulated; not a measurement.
{"material": "amorphous SiO₂/largely crystalline HfO₂ with an oxide layer of 75% Ga and 25% Sn", "family": "dipole layers between amorphous silica and largely crystalline hafnia", "design": {"dopant": "Ga", "codopant": "Sn", "share": 25}, "added_cations_1e14_per_cm2": {"Ga": 5.44, "Sn": 1.81}, "method": "Learned potentials made this structure. NEP89 quenched the two films, and PET-MAD relaxed them, and then, with every mass set to 25 u, melted the middle of the stack at 5000 K, held it at 3200 K for 4.5 ps, cooled it to 1400 K in 9 ps and then to 100 K, and relaxed it. r²SCAN at 500 eV (PAW, Γ point, dipole correction) then relaxed it for up to 12 steps, towards 0.12 eV/Å. Atoms tagged 0 stayed where the potentials put them, and those tagged 2 moved as one body. The undoped stacks' and crystalline oxides' values were calculated beforehand in the DFT code, with the same PAW files. A threshold shift is the vacuum step of a blank, which is the same stack with a layer of HfO₂, less this stack's.", "check_against_measurements": "This method missed its check: for six elements, differences between mean shifts were 0.32 V off, where 0.25 was allowed and predicting no change gives 0.44. That supports a large change's direction, and not its size. The other quantities are unchecked. No measured shift was compared for Ga. No measured shift was compared for Sn.", "limits": "There is no silicon channel, gate metal or fixed charge, and the layer was put at the interface by hand. The potentials have no explicit long-range electrostatics. PET-MAD's energies favour large dipoles more than r²SCAN's do, so it probably exaggerates differences between layers. The slab's free faces can set its gap. The melt's height is fixed by an assumed volume for each oxide, which the added thickness mostly repeats.", "note": "This is one small glass. Its step scatters from glass to glass by 0.6 to 1.2 V, depending on the layer, so only the mean of many is a prediction. A state's shares are as the DFT code divides it among the atoms, and another division would give other shares.", "zero_of_the_shifts": "The blank only adds HfO₂ to HfO₂, which should shift nothing, yet its vacuum step lies 0.26 ± 0.05 V from that of the stack with no layer, for an unknown cause. So the zero of these shifts is unsure by about that much, and those from the blank were mostly more negative than the measured ones.", "threshold_shift_of_all_cells_V": {"mean": 0.078, "standard_error": 0.067, "cells": 119, "mean_from_the_stack_with_no_layer": 0.344}, "r2SCAN": {"vacuum_step_hafnia_less_silica_eV": -1.869, "slab_gap_eV": 3.541, "highest_filled_state_shares": {"Si": 0.0, "O": 0.95, "Hf": 0.05, "Ga": 0.0, "Sn": 0.0}, "lowest_empty_state_shares": {"Si": 0.06, "O": 0.57, "Hf": 0.01, "Ga": 0.04, "Sn": 0.32}, "threshold_shift_V": -0.436, "largest_force_left_eV_per_angstrom": 0.096, "dopants": {"Ga": {"effective_coordination_number": 3.97, "oxygen_bond_angstrom": 1.86, "share_of_its_oxygens_on_Si": 0.53, "share_of_its_oxygens_on_Hf": 0.42}, "Sn": {"effective_coordination_number": 4.66, "oxygen_bond_angstrom": 2.021, "share_of_its_oxygens_on_Si": 0.89, "share_of_its_oxygens_on_Hf": 0.11}}, "Si_O_Si_bridges": 37, "oxygens_on_one_Si": 22, "O_O_bonds": 0}, "structure_from_the_learned_potentials": {"cell_angstrom": [10.5, 10.5, 29.0], "elements": "Si O Si Si Si O O Si O O Si O O O O O Si O Si O O O O Si O Si Si O O O O Si O O O Si Si Si O O O Si Si Si Si O Si O O O O O O Si O O Si O O O O O O O O O Si O O Si O O Hf Hf O O O O Hf O Hf O O O O O O O Hf O O O O Hf Hf O O O Hf Hf O O Hf Hf O O O Hf O O O O O O O Hf Hf O Hf O O O O O O O O Hf O Hf O Hf Hf O O Hf O Hf O Hf O Hf Hf O Ga Ga O O O O Ga O O O Ga O O Sn O Sn Ga O Ga O O", "tags": "000101000001100001110101011000110100001110110110101011000011010011101011212221211122111211212222122122212211221122212211112211121211211221221111111111111111111111111", "positions_angstrom": [[4.517, 4.554, 6.302], [3.075, 4.313, 6.995], [4.161, 9.939, 6.319], [6.927, 2.028, 14.14], [8.043, 7.101, 6.385], [4.436, 0.609, 10.268], [4.951, 3.144, 5.646], [3.866, 0.668, 8.8], [1.1, 3.578, 8.662], [8.564, 9.489, 8.751], [5.426, 1.963, 6.663], [8.941, 0.278, 11.017], [1.854, 2.977, 18.206], [9.339, 2.092, 8.39], [1.422, 2.11, 6.555], [8.844, 5.83, 5.788], [1.598, 0.598, 7.136], [9.737, 7.337, 14.587], [3.488, 0.45, 11.563], [7.587, 8.324, 13.434], [9.036, 8.365, 6.447], [2.513, 9.678, 11.298], [6.899, 2.22, 7.228], [2.157, 0.138, 16.12], [2.257, 0.732, 8.614], [4.416, 5.863, 10.918], [8.282, 9.411, 10.349], [7.51, 6.721, 7.882], [4.508, 1.939, 8.017], [8.569, 0.456, 6.494], [3.288, 7.054, 10.813], [2.553, 8.12, 11.837], [5.689, 4.797, 7.409], [2.234, 5.49, 17.807], [2.621, 10.382, 6.1], [6.006, 6.187, 8.181], [9.541, 4.578, 6.504], [8.461, 1.982, 7.009], [2.561, 1.274, 15.074], [5.51, 6.009, 9.715], [6.709, 9.343, 10.828], [9.264, 9.726, 7.283], [2.902, 3.428, 12.018], [5.636, 5.89, 16.103], [1.624, 3.633, 7.109], [9.734, 2.206, 12.689], [8.976, 0.803, 12.53], [5.227, 0.574, 5.848], [3.638, 4.394, 10.928], [0.638, 4.596, 6.245], [1.387, 3.87, 12.296], [5.017, 7.252, 7.46], [9.648, 10.2, 13.564], [6.986, 8.257, 14.978], [9.304, 4.631, 8.137], [4.519, 5.859, 5.311], [5.155, 7.275, 5.834], [0.322, 10.137, 7.328], [5.586, 1.742, 14.955], [3.624, 8.191, 13.047], [6.736, 7.377, 5.45], [3.062, 9.255, 15.999], [4.384, 8.617, 5.413], [4.37, 9.854, 7.959], [1.065, 7.709, 12.256], [9.818, 3.697, 10.604], [10.268, 3.686, 12.179], [8.979, 3.137, 5.987], [3.861, 3.535, 13.374], [10.008, 3.449, 9.022], [5.271, 5.913, 12.3], [0.547, 10.364, 16.148], [3.732, 2.923, 22.169], [2.034, 6.661, 19.513], [8.976, 1.512, 21.683], [3.735, 1.55, 23.643], [1.985, 4.04, 21.866], [3.773, 7.934, 19.956], [0.234, 2.926, 22.164], [9.104, 8.235, 18.17], [5.489, 1.308, 19.546], [8.82, 5.358, 17.892], [5.481, 1.512, 21.683], [3.73, 6.81, 23.614], [9.764, 4.874, 13.135], [8.654, 0.342, 17.718], [7.276, 0.167, 19.801], [1.988, 9.297, 21.855], [5.506, 6.648, 19.531], [7.176, 5.411, 19.82], [7.233, 4.371, 23.687], [0.52, 4.674, 15.989], [3.73, 4.368, 23.689], [0.236, 8.18, 22.135], [5.481, 5.518, 23.253], [8.981, 4.037, 21.872], [7.238, 7.946, 19.937], [3.739, 9.606, 23.673], [8.986, 0.256, 23.261], [9.126, 0.248, 15.798], [5.481, 4.038, 21.877], [0.235, 4.371, 23.682], [7.236, 8.177, 22.139], [3.714, 3.913, 18.32], [0.232, 6.81, 23.607], [5.478, 6.765, 21.661], [9.047, 2.885, 18.055], [8.983, 6.636, 19.5], [5.49, 9.295, 21.858], [1.985, 6.77, 21.657], [5.51, 0.02, 17.957], [3.521, 3.799, 16.213], [7.23, 1.552, 23.644], [0.237, 9.608, 23.673], [0.235, 1.552, 23.634], [9.033, 1.405, 19.514], [3.737, 8.178, 22.136], [7.23, 6.811, 23.615], [7.297, 4.005, 18.416], [1.905, 8.276, 18.225], [8.228, 1.87, 15.135], [0.278, 0.174, 19.348], [8.977, 6.767, 21.658], [7.24, 9.607, 23.678], [5.69, 5.357, 17.67], [5.522, 2.858, 18.169], [0.237, 7.865, 20.082], [1.984, 5.518, 23.246], [9.083, 8.173, 11.013], [7.23, 2.924, 22.17], [0.2, 2.587, 20.073], [7.225, 9.33, 18.286], [8.983, 5.518, 23.248], [1.974, 6.441, 14.645], [4.177, 6.581, 15.902], [5.488, 0.256, 23.262], [1.989, 1.514, 21.681], [0.153, 4.202, 17.946], [8.985, 9.295, 21.856], [1.988, 0.256, 23.259], [6.879, 6.9, 15.82], [1.956, 1.424, 19.528], [3.807, 9.313, 18.284], [2.716, 1.858, 11.677], [0.238, 9.029, 18.575], [2.458, 5.304, 15.964], [7.349, 0.745, 13.058], [6.871, 3.24, 13.088], [3.72, 0.138, 19.814], [5.498, 8.052, 18.05], [0.15, 5.77, 14.492], [5.506, 8.814, 14.578], [3.715, 2.654, 19.983], [3.851, 5.413, 19.684], [5.6, 4.492, 13.334], [7.711, 9.323, 15.966], [4.525, 0.268, 12.776], [9.727, 8.207, 12.858], [2.56, 0.472, 17.679], [6.0, 9.494, 12.683], [3.926, 2.463, 14.979], [5.866, 4.667, 15.12], [3.433, 7.887, 14.8], [7.302, 2.69, 19.999], [0.285, 5.465, 19.512]]}, "structure_after_r2SCAN": {"cell_angstrom": [10.5, 10.5, 29.0], "elements": "Si O Si Si Si O O Si O O Si O O O O O Si O Si O O O O Si O Si Si O O O O Si O O O Si Si Si O O O Si Si Si Si O Si O O O O O O Si O O Si O O O O O O O O O Si O O Si O O Hf Hf O O O O Hf O Hf O O O O O O O Hf O O O O Hf Hf O O O Hf Hf O O Hf Hf O O O Hf O O O O O O O Hf Hf O Hf O O O O O O O O Hf O Hf O Hf Hf O O Hf O Hf O Hf O Hf Hf O Ga Ga O O O O Ga O O O Ga O O Sn O Sn Ga O Ga O O", "tags": "000101000001100001110101011000110100001110110110101011000011010011101011212221211122111211212222122122212211221122212211112211121211211221221111111111111111111111111", "positions_angstrom": [[4.517, 4.554, 6.302], [3.075, 4.313, 6.995], [4.161, 9.939, 6.319], [7.237, 1.933, 14.145], [8.043, 7.101, 6.385], [4.536, 0.618, 10.229], [4.951, 3.144, 5.646], [3.866, 0.668, 8.8], [1.1, 3.578, 8.662], [8.564, 9.489, 8.751], [5.426, 1.963, 6.663], [9.13, 0.236, 11.002], [2.341, 2.898, 18.147], [9.339, 2.092, 8.39], [1.422, 2.11, 6.555], [8.844, 5.83, 5.788], [1.598, 0.598, 7.136], [10.074, 7.281, 14.572], [3.708, 0.387, 11.582], [7.904, 8.238, 13.393], [9.036, 8.365, 6.447], [2.772, 9.59, 11.32], [6.899, 2.22, 7.228], [2.538, 0.019, 16.083], [2.257, 0.732, 8.614], [4.586, 5.746, 10.942], [8.459, 9.365, 10.357], [7.51, 6.721, 7.882], [4.508, 1.939, 8.017], [8.569, 0.456, 6.494], [3.455, 6.921, 10.858], [2.825, 8.042, 11.863], [5.689, 4.797, 7.409], [2.66, 5.408, 17.749], [2.621, 10.382, 6.1], [6.006, 6.187, 8.181], [9.541, 4.578, 6.504], [8.461, 1.982, 7.009], [2.859, 1.168, 15.021], [5.63, 5.969, 9.726], [6.904, 9.258, 10.875], [9.264, 9.726, 7.283], [3.099, 3.328, 12.026], [6.036, 5.801, 16.029], [1.624, 3.633, 7.109], [9.976, 2.148, 12.669], [9.237, 0.735, 12.515], [5.227, 0.574, 5.848], [3.845, 4.265, 10.921], [0.638, 4.596, 6.245], [1.587, 3.817, 12.235], [5.017, 7.252, 7.46], [9.975, 10.137, 13.514], [7.36, 8.184, 14.948], [9.304, 4.631, 8.137], [4.519, 5.859, 5.311], [5.155, 7.275, 5.834], [0.322, 10.137, 7.328], [5.9, 1.648, 14.966], [3.962, 8.141, 13.03], [6.736, 7.377, 5.45], [3.454, 9.161, 15.935], [4.384, 8.617, 5.413], [4.37, 9.854, 7.959], [1.345, 7.658, 12.324], [9.892, 3.683, 10.621], [10.46, 3.646, 12.16], [8.979, 3.137, 5.987], [4.097, 3.439, 13.36], [10.008, 3.449, 9.022], [5.468, 5.79, 12.302], [0.932, 10.211, 16.156], [4.233, 2.859, 22.089], [2.513, 6.599, 19.442], [9.476, 1.448, 21.604], [4.235, 1.487, 23.564], [2.486, 3.977, 21.787], [4.266, 7.877, 19.877], [0.734, 2.862, 22.085], [9.581, 8.174, 18.093], [5.975, 1.247, 19.47], [9.324, 5.293, 17.841], [5.982, 1.448, 21.603], [4.231, 6.746, 23.535], [10.018, 4.838, 13.149], [9.102, 0.28, 17.654], [7.76, 0.101, 19.75], [2.488, 9.234, 21.775], [5.988, 6.582, 19.452], [7.656, 5.349, 19.735], [7.734, 4.307, 23.608], [0.932, 4.566, 15.932], [4.23, 4.304, 23.61], [0.737, 8.117, 22.056], [5.982, 5.455, 23.173], [9.482, 3.974, 21.793], [7.725, 7.88, 19.861], [4.239, 9.543, 23.594], [9.486, 0.192, 23.181], [9.518, 0.172, 15.737], [5.981, 3.975, 21.798], [0.736, 4.307, 23.602], [7.736, 8.113, 22.06], [4.194, 3.848, 18.249], [0.733, 6.747, 23.527], [5.979, 6.702, 21.581], [9.525, 2.811, 17.979], [9.472, 6.577, 19.427], [5.991, 9.231, 21.778], [2.486, 6.706, 21.577], [5.993, -0.039, 17.895], [3.929, 3.701, 16.154], [7.731, 1.489, 23.565], [0.738, 9.544, 23.594], [0.735, 1.488, 23.555], [9.514, 1.339, 19.439], [4.238, 8.114, 22.057], [7.731, 6.747, 23.536], [7.782, 3.941, 18.338], [2.392, 8.206, 18.16], [8.56, 1.789, 15.111], [0.754, 0.109, 19.266], [9.478, 6.703, 21.578], [7.74, 9.544, 23.599], [6.139, 5.284, 17.593], [6.007, 2.799, 18.102], [0.722, 7.82, 19.994], [2.485, 5.455, 23.166], [9.353, 8.159, 10.974], [7.731, 2.861, 22.09], [0.682, 2.534, 19.986], [7.698, 9.265, 18.236], [9.483, 5.455, 23.168], [2.327, 6.361, 14.62], [4.566, 6.473, 15.848], [5.988, 0.193, 23.182], [2.489, 1.45, 21.602], [0.632, 4.12, 17.934], [9.486, 9.232, 21.776], [2.489, 0.193, 23.18], [7.274, 6.811, 15.749], [2.44, 1.352, 19.454], [4.294, 9.25, 18.216], [2.874, 1.751, 11.765], [0.721, 8.972, 18.458], [2.84, 5.184, 15.904], [7.631, 0.623, 13.097], [7.136, 3.098, 13.038], [4.204, 0.075, 19.739], [5.981, 7.982, 17.97], [0.481, 5.708, 14.485], [5.87, 8.766, 14.603], [4.206, 2.592, 19.903], [4.329, 5.358, 19.597], [5.872, 4.357, 13.287], [8.127, 9.241, 15.914], [4.803, 0.247, 12.747], [9.988, 8.132, 12.829], [3.009, 0.391, 17.612], [6.238, 9.427, 12.718], [4.232, 2.338, 14.928], [6.253, 4.577, 15.046], [3.754, 7.757, 14.775], [7.795, 2.633, 19.918], [0.767, 5.405, 19.479]]}, "run_times": ["melt and quench of 2 cells with the learned potential PET-MAD, 64 runs (165 atoms): 4,170 to 7,216 s each on 4 vCPUs (AMD EPYC).", "r²SCAN relaxation, 128 runs (165 atoms): 129 to 1,462 s each on 16 vCPUs (AMD EPYC, Intel Xeon).", "HSE06 single point, 4 runs (165 atoms): 573 to 1,313 s each on 16 vCPUs (AMD EPYC, Intel Xeon)."]}